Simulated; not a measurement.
{"formula": "Mn4AlGeC2", "space_group": "P-6m2", "property": "plasma frequency and Fermi velocity", "method": {"name": "r²SCAN", "program": "The DFT code and BoltzTraP2 26.3.1", "known_error": "In our tests on 28 metals, its plasma frequencies missed the measured ones by 13% in the median and were mostly too high, most of all in the magnets Fe and FeSn, at 1.7 and 2.6 times the measured."}, "notes": ["BoltzTraP2 interpolated the bands from 765 irreducible k-points. The sums over the Fermi surface are at 300 K, without spin–orbit coupling. The plasma frequency is Drude's, unscreened. All electrons are taken to have one mean free path λ, which isn't calculated. Correlations that make electrons heavier are left out.", "These are the figures of the magnetic order that is given, and can change much with that order.", "The remaining notes are on the crystal's structure and ground state.", "r²SCAN can give a metal moments that are too large, or that the real one lacks, and can choose the wrong order."], "structure": {"cell": {"a": 2.874, "c": 12.496}, "sites": [["Mn", "2g", 0, 0, 0.3416], ["Mn", "2h", "1/3", "2/3", 0.1681], ["Al", "1a", 0, 0, 0], ["Ge", "1d", "1/3", "2/3", 0.5], ["C", "2i", "2/3", "1/3", 0.2529]], "relaxed_in": "r²SCAN", "starting_structure": "a calculated one, made by putting other elements into a structure from the Materials Project or the Crystallography Open Database and relaxing it with the learned potential PET-OMat"}, "values": {"plasma_frequency_eV": 2.9, "rms_fermi_velocity_1e5_m_per_s": 2.76, "resistivity_times_mean_free_path_1e-16_ohm_m2": 18.9, "lowest_plasma_frequency_eV": 2.28, "highest_plasma_frequency_eV": 3.17, "resistivity_times_mean_free_path_along_best_axis_1e-16_ohm_m2": 16.2, "resistivity_times_mean_free_path_along_worst_axis_1e-16_ohm_m2": 28.1}, "ground_state": {"method": "r²SCAN", "program": "dft", "energy_above_hull_meV_per_atom": 56, "magnetic_order": "antiferromagnetic"}, "notes_on_the_results": {"notes": ["The plasma frequency is 3.17 eV in the ab plane and 2.28 along c, with a root mean square of 2.90. On their own k-mesh, these sums have 0.47 states per eV and atom at the Fermi level.", "The resistivity times λ is 16.2 × 10⁻¹⁶ Ω m² in the ab plane and 28.1 along c, with a harmonic mean of 18.9."]}, "run_times": {"this_property": ["r²SCAN single point with band energies, 5 runs (8 atoms, 1,156 k-points, spin-polarised): from 15 s (bands at 111 k-points) to 28 s (bands at 765 k-points) on 16 vCPUs (AMD EPYC), summing to 1.9 min.", "BoltzTraP2, band interpolation and Boltzmann transport, 3 runs (8 atoms, 10 bands): from 10 s (111 irreducible k-points) to 12 s (765 irreducible k-points) on 4 vCPUs (AMD EPYC), summing to 33 s.", "Together these used 32 vCPU-minutes."]}}